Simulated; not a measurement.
{"formula": "RbNi2Te3", "space_group": "P-3m1", "property": "Bader charges", "method": {"name": "r²SCAN+rVV10, with Bader's analysis of the density", "program": "our DFT code", "known_error": "In our tests on over 100 crystals, our DFT code's and VASP's mean charges of an element differed by 0.01 e in the median, and by about 0.3 e at most, in perchlorates, where our DFT code's match a calculation with all the electrons."}, "notes": ["Sites are numbered by element in the order of the structure's list, and are given only where an element's atoms differ by 0.05 e or more.", "A Bader charge is not an oxidation state: in a salt it's usually smaller, and in an alloy it also counts how the atoms share the space.", "Our own script averages the atoms' charges, and gives any maximum of the density on a bond between two like atoms of a non-metal or metalloid to those atoms.", "The values leave out spin–orbit coupling.", "The remaining notes are on the crystal's structure and ground state.", "Without spin–orbit coupling, a narrow gap in r²SCAN+rVV10 of a compound of Sb, Te, Hg or Tl can be too wide as well as too narrow."], "values": {"mean_charges_e": {"Rb": 0.78, "Ni": 0.06, "Te": -0.3}, "charges_of_unlike_sites_e": {"Ni1": 0.13, "Ni2": 0.03}, "mean_basin_volumes_Å3": {"Rb": 28.9, "Ni": 15.0, "Te": 37.4}}, "structure": {"cell": {"a": 7.563, "c": 6.932}, "sites": [["Rb", "2d", "1/3", "2/3", 0.3682], ["Ni", "1a", 0, 0, 0], ["Ni", "3e", 0.5, 0, 0], ["Te", "6i", 0.1708, 0.8292, 0.8188]], "relaxed_in": "r²SCAN+rVV10", "starting_structure": "a calculated one from the Alexandria database"}, "ground_state": {"method": "r²SCAN+rVV10", "program": "our DFT code", "energy_above_hull_meV_per_atom": 49, "magnetic_order": "none"}, "run_times": {"this_property": ["Our DFT code, r²SCAN+rVV10 single point with Bader charges (12 atoms, 150 k-points): 28 s on 4 vCPUs (AMD EPYC)."]}}